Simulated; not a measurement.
{"formula": "Sc2NiAl", "space_group": "Pmm2", "property": "orbital make-up of the electronic states", "method": {"name": "r²SCAN, with Löwdin's projections of the states", "program": "our DFT code", "known_error": "In our tests on 61 crystals, our DFT code and VASP agreed within 0.05 eV on a centre and 1 point on a share nine times in ten, but another choice of orbitals often changes a share by 10 to 60% of itself, and typically moves a centre by 0.1 eV, or by 0.3 for an early metal's d and 0.7 for a metal's p."}, "notes": ["Our DFT code projects the states on free atoms' orbitals, made orthogonal by Löwdin's method, and our own script averages over energy, so counts and shares are approximate.", "A shell's centre is the mean energy of the middle 80% of its filled states, over all its element's atoms, and its marks are the means around their 10% and 90% points. Its count includes its share of the bonds, so a formally empty shell has one too.", "Energies are from the Fermi level, and states are counted down to −12 eV, or −17 for Sc 3d and Al 3p. A shell may have gaps between its marks, so its centre is a mean and needn't be a level. Weight in a distant band can pull a mark far out, and the centre too.", "Densities of states are of both spins, and are converged to about 5%, except beside narrow peaks and in dips. Those at the Fermi level are averaged over about 0.1 eV, so beside a steep edge they take in its tail.", "The rest of the states lies in shells that aren't named, such as most elements' outer s, or in no orbital, as between the atoms. Most metals' empty p shells aren't projected on, so their neighbours' counts and shares take in part of that weight.", "The d shell of Sc is wide enough to take in part of the neighbours' states, so its weight in the filled states and at the Fermi level can be too high."], "caution": "The crystal's structure or ground state is in some doubt; see the notes after the results.", "values": {"filled_shells": {"Sc 3d": {"electrons_per_atom": 1.9, "centre_eV": -1.82, "lower_mark_eV": -4.1, "upper_mark_eV": -0.4}, "Ni 3d": {"electrons_per_atom": 8.8, "centre_eV": -1.88, "lower_mark_eV": -2.5, "upper_mark_eV": -1.1}, "Al 3p": {"electrons_per_atom": 2.6, "centre_eV": -2.42, "lower_mark_eV": -4.9, "upper_mark_eV": -0.6}}, "states_at_the_fermi_level_per_eV_per_atom": 0.43, "mean_states_per_eV_per_atom_in_ranges_from_the_fermi_level": {"−1.5 to 0 eV": 0.81, "−0.3 to 0 eV": 0.46, "0 to 0.3 eV": 0.5, "0 to 1.5 eV": 0.86}, "shares_at_the_fermi_level_percent": {"Sc 3d": 50, "Ni 3d": 22, "Al 3p": 14, "the rest": 15}, "states_at_the_fermi_level_per_eV_per_atom_of_its_element": {"Sc 3d": 0.43, "Ni 3d": 0.37, "Al 3p": 0.23}}, "structure": {"cell": {"a": 3.259, "b": 4.531, "c": 4.801}, "sites": [["Sc", "1a", 0, 0, 0], ["Sc", "1b", 0, 0.5, 0.4476], ["Ni", "1c", 0.5, 0, 0.5704], ["Al", "1d", 0.5, 0.5, 0.9204]], "relaxed_in": "r²SCAN", "starting_structure": "a calculated one from the Alexandria database"}, "ground_state": {"method": "r²SCAN", "program": "our DFT code", "energy_above_hull_meV_per_atom": 90, "magnetic_order": "none"}, "notes_on_the_results": {"notes": ["Within 1.5 eV of the Fermi level the density of states, per eV and atom and averaged over about 0.1 eV, is highest (1.28) at the upper end of that range. Within 1.5 eV of the Fermi level it is lowest (0.42) at −0.10 eV.", "The remaining notes are on the crystal's structure and ground state.", "Another structure of this formula, one from Alexandria in space group P4/mmm, lies 46 meV per atom below the crystal."]}, "run_times": {"this_property": ["Our DFT code, r²SCAN single point with density of states (4 atoms, 704 k-points, 4,200-point k-mesh for the density of states): 37 s on 4 vCPUs (AMD EPYC)."]}}